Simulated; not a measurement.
{"formula": "MgRh3In2", "space_group": "Cmmm", "property": "optical response and colour of a metal", "method": {"name": "r²SCAN", "program": "dft", "known_error": "In our tests on 21 metals, its reflectance near 633 nm missed the measured one by 4 percentage points in the median, but by 19 to 28 in copper, TiN and AuAl₂, and in an earlier test by 38 in VN."}, "notes": ["The spectrum is that of independent particles, without local fields or spin–orbit coupling. The free electrons' damping isn't calculated, but taken as 0.1 eV. The transitions between bands are smeared by 0.1 eV, and their lifetimes, which would smooth peaks and dips, are left out.", "A reflectance is a flat surface's at normal incidence, and the colour is that of its mirror reflection in daylight. They and ε are means over polarisations. The film is free-standing and has that mean ε, and the sunlight is AM1.5G. The sphere is far smaller than the wavelength, and a value for a range is a mean over photon energy.", "The lowest plasmon is taken as the first energy at which ε₁ rises through zero with an ε₂ under 2, or under 5 if that zero is sharp. The strongest peak of energy loss can lie far higher. Over 8 eV ε₁ often grazes zero, so the plasmon can be many eV wide, and another zero could have counted. Its energy hasn't been tested against measurement."], "structure": {"cell": {"a": 4.485, "b": 13.451, "c": 6.315}, "sites": [["Mg", "4i", 0, 0.1687, 0], ["Rh", "4k", 0, 0, 0.2493], ["Rh", "8n", 0, 0.3332, 0.2487], ["In", "2b", 0.5, 0, 0], ["In", "2c", 0.5, 0, 0.5], ["In", "4j", 0, 0.1669, 0.5]], "relaxed_in": "r²SCAN", "starting_structure": "a calculated one from the Alexandria database"}, "values": {"unscreened_plasma_energy_of_free_electrons_eV": 4.58, "least_unscreened_plasma_energy_over_polarisations_eV": 4.52, "polarisation_of_plasmon_and_onset": "none, as they are those of the mean ε", "lowest_plasmon_eV": 14.51, "interband_onset_eV": null, "reflectance_percent": {"450 nm": 49, "550 nm": 54, "633 nm": 55, "650 nm": 55}, "permittivity_at_633_nm": {"ε1": -1.3, "ε2": 20}, "interband_ε2": {"0.5 eV": 22, "0.75 eV": 20, "1 eV": 24, "1.25 eV": 26, "1.5 eV": 22, "2 eV": 19, "3 eV": 10, "5 eV": 8.4}, "plasmonic_quality_−ε1/ε2_at_633_nm": 0.07, "colour_CIELAB": {"L*": 78, "a*": -1, "b*": 4, "C*": 4}, "sunlight_absorbed_by_an_opaque_piece_percent": 44, "daylight_through_a_10_nm_film_percent": 26, "width_of_hyperbolic_range_eV": 0.0, "absorption_of_a_small_sphere_in_water_um2_per_um3": {"400 to 700 nm": 19, "700 to 1350 nm": 5.9}, "mean_interband_ε2_from_800_to_2500_nm": 23}, "ground_state": {"method": "r²SCAN", "program": "dft", "energy_above_hull_meV_per_atom": 20, "magnetic_order": "none"}, "notes_on_the_results": {"notes": ["The free electrons' plasma energy is 4.58 eV (4.6 along a, 4.6 along b and 4.5 along c). The mean ε₁ first rises through zero at 0.96 eV, but with an ε₂ of 25 that is too damped to count as a plasmon. The lowest zero that is sharp, or has little loss, is the plasmon at 14.51 eV.", "Up to 8 eV, the mean ε₂ of the transitions between bands has local peaks of 26 at 1.2 eV and 8.3 at 5.1 eV. It is already over 1 at 0.3 eV, the lowest energy that is looked at, so no onset is given. A clear window, in which it stays under 1 just above the plasmon, is looked for only where the plasmon lies under 5 eV.", "Between 0.5 and 5 eV, a small sphere of it in water absorbs with its most prominent peak at 3.82 eV, where its cross-section for each volume is 53 μm² per μm³ and ε is −0.52 + 6.1i for the polarisation that absorbs most. The sphere's plasmon needs ε₁ near −3.5 and a small ε₂.", "From 1.20 eV to 1.87 eV, ε₁ is negative for one polarisation and positive for another, and that is the widest of several such stretches. But to count as hyperbolic it has to be larger in size than ε₂ in both, and no such range is 0.05 eV wide. Within that stretch it comes nearest at 1.30 eV, where ε is −0.76 + 26i along a, −0.54 + 26i along b and 0.77 + 26i along c.", "The remaining notes are on the crystal's structure and ground state.", "The crystal lies 20 meV per atom above another structure of this formula, one built by analogy with a form of ScRh₃In₂, in space group P-3m1."]}, "run_times": {"this_property": ["r²SCAN single point with independent-particle optics (12 atoms, 320 k-points, 80-point k-mesh for the optics, 176 bands, k·p interpolation between the k-points): 3.6 min on 4 vCPUs (Intel Xeon)."]}}